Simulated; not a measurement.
{"material": "YAu on α-Ga₂O₃(0001)", "family": "contacts to zinc oxide and gallium oxide", "design": {"semiconductor": "alpha-Ga2O3", "face": "(0001)", "contact": "YAu"}, "name": "YAu on α-Ga₂O₃(0001)", "semiconductor": "alpha-Ga2O3", "semiconductor_face": "(0001)", "contact": "YAu", "contact_structure": "relaxed from COD 1510318", "contact_space_group": "Pm-3m", "spin": "none, so any magnetic order is left out", "terminating_element": null, "segregated_element": null, "method": "Periodic cells of alternating semiconductor and contact, each with two interfaces and its own orientation of the contact, which takes the strain. The learned potential PET-MAD chose each cell's endings and arrangement. Our DFT code then relaxed all but the semiconductor's middle in r²SCAN (PAW, 480 eV). A barrier joins r²SCAN's Fermi level to the bulk's HSE06 band edges through the electrostatic potential in that middle, with spin–orbit coupling in the valence edge. It and the interface energy are means of the cell's two interfaces. The interface energy is against the bulk semiconductor and the strained contact, whose strain energy is the learned potential's, at the chemical potentials given, which are in the middle of any range that is left free, and against the pure element for any added atoms. That with no reservoir has each cell at the potentials that favour it least, of those that the two crystals allow. A relaxation has settled once its forces are under 0.12 eV/Å and the next step promises under 0.03 eV, or once they are under 0.35 eV/Å and two steps have gained under 0.03 eV.", "check_against_measurements": {"summary": "This method failed its comparison with measurements on such contacts. Against published electron barriers of 28 contacts on ZnO and β-Ga₂O₃, it was 0.57 eV off (root mean square), and 0.28 eV too low on average. The difference between two contacts was 0.75 eV off, which is worse than the 0.25 eV of predicting none, as it makes barriers vary with the metal far more than measured ones do. Compounds and interface energies are unchecked. That comparison came before the search was made to favour stoichiometric faces, and a rerun of most of its cases was still worse than predicting none. The calculated gaps of ZnO and β-Ga₂O₃ are only 2.50 and 4.19 eV, against a measured 3.35 (as quoted in Allen's thesis, University of Canterbury, 2008) and 4.88 (as quoted by Mock et al., Physical Review B 96, 245205, 2017), so hole barriers are probably too low. So these values are this method's, and aren't known to be a real contact's.", "properties": {}}, "notes": ["every interface is clean and at 0 K; the search lets the outer 3 to 4 Å of each crystal mix, which for a reactive metal can take up most or all of the contact, as that may be only 11 Å thick", "the search is short and can miss the lowest arrangement, and the barriers have no image lowering or band bending", "the k-mesh is shifted to leave out the zone's centre, so states at a band's very edge aren't sampled; a negative barrier means that the Fermi level lies in the band, and its size is rough", "VASP supplied the band edges' small steps from the k-mesh to the true extrema, and the spin–orbit shift", "in choosing the cells, any more or less O than a stoichiometric face has was priced at whichever end of the semiconductor's range of chemical potentials favours it least"], "caution": "Some of these results are doubtful; see the notes after them.", "electron_barrier_eV": -0.52, "hole_barrier_eV": 5.14, "hse06_band_gap_eV": 4.62, "interface_energy_J_per_m2": -5.37, "interface_energy_with_no_reservoir_J_per_m2": -1.79, "values_are": "means over the cells", "cells_without_a_result": 0, "barrier_standard_error_eV": 0.93, "barrier_standard_error_is": "from the difference between a cell's two interfaces", "chemical_potentials_against_the_elements_eV": {"Ga": -2.59, "O": -1.72, "Y": -0.94, "Au": -0.94}, "cells": [{"contact_face": "(111)", "contact_strains_percent": [-1.7, -1.7], "area_angstrom2": 43.0, "formula": "Au12Ga30O54Y16", "electron_barrier_eV": -0.52, "hole_barrier_eV": 5.14, "interface_energy_J_per_m2": -5.37, "rough_electron_barriers_at_the_semiconductors_upper_and_lower_faces_from_the_field_in_its_middle_eV": [-1.45, 0.41], "depth_of_the_deepest_atom_whose_bonding_differs_from_the_bulks_angstrom": 5.0, "k_mesh": [6, 4, 1], "largest_force_eV_per_angstrom": 0.053, "relaxation_settled": true, "thickest_mixed_layer_angstrom": 1.6, "contact_atoms": 28, "contact_atoms_over_3.6_angstrom_from_the_semiconductors": 16, "structure_from_the_learned_potential": {"lattice_angstrom": [[4.984, 0.0, 0.0], [0.0, 8.633, 0.0], [-0.036, -0.486, 34.213]], "species": ["Au", "Au", "Au", "Y", "Au", "Y", "O", "Y", "O", "Y", "O", "O", "O", "O", "Y", "Ga", "Ga", "Ga", "O", "O", "O", "O", "O", "O", "Ga", "Ga", "Ga", "Ga", "O", "O", "O", "O", "O", "O", "Ga", "Ga", "Ga", "Ga", "O", "O", "O", "O", "O", "O", "Ga", "Ga", "Ga", "Ga", "O", "O", "O", "O", "O", "O", "Ga", "Ga", "Ga", "Ga", "O", "O", "O", "O", "O", "O", "Ga", "Ga", "Ga", "Ga", "O", "O", "O", "O", "O", "O", "Ga", "Ga", "Ga", "Ga", "O", "O", "O", "O", "O", "Ga", "O", "Ga", "Ga", "O", "Y", "O", "Y", "O", "O", "O", "O", "Y", "Y", "Y", "Au", "Au", "Au", "Au", "Y", "Y", "Au", "Au", "Y", "Y", "Au", "Au", "Y", "Y"], "cartesian_positions_angstrom": [[5.077, 4.202, -13.649], [2.561, 8.242, -13.613], [2.498, 2.447, -13.718], [5.056, 7.017, -12.584], [2.682, 4.639, -12.049], [2.692, 1.612, -10.932], [4.854, 7.345, -10.435], [0.298, 3.945, -10.288], [4.702, 1.796, -10.237], [2.699, 6.678, -10.064], [2.352, 0.134, -9.256], [2.023, 2.769, -9.082], [3.939, 5.06, -8.971], [1.357, 5.475, -8.904], [0.062, 0.159, -8.754], [2.521, 4.274, -8.007], [2.474, 1.465, -7.546], [0.044, 5.678, -7.444], [0.792, 7.317, -6.895], [0.75, 1.359, -6.886], [3.362, 2.965, -6.825], [3.488, -0.01, -6.886], [1.003, 4.252, -6.663], [3.268, 5.63, -6.628], [0.024, 2.832, -5.853], [2.488, 7.234, -5.912], [4.976, -0.025, -5.436], [2.498, 4.359, -5.204], [1.73, 8.534, -4.591], [4.236, 1.538, -4.555], [1.542, 2.869, -4.506], [4.239, 4.17, -4.483], [1.713, 5.92, -4.49], [4.015, 7.203, -4.538], [2.492, 1.439, -3.657], [0.0, 5.755, -3.657], [0.0, 2.878, -3.064], [2.492, 7.194, -3.064], [0.757, 4.445, -2.24], [3.249, 2.75, -2.24], [0.979, 1.439, -2.24], [3.249, 0.128, -2.24], [0.757, 7.066, -2.24], [3.471, 5.755, -2.24], [2.492, 4.316, -1.417], [0.0, 0.0, -1.417], [2.492, 1.439, -0.823], [0.0, 5.755, -0.823], [4.228, 1.311, 0.0], [1.736, 3.006, 0.0], [4.005, 4.316, 0.0], [1.736, 5.627, 0.0], [4.228, 7.322, 0.0], [1.513, 8.633, 0.0], [0.0, 2.878, 0.823], [2.492, 7.194, 0.823], [2.492, 4.316, 1.417], [4.984, 8.633, 1.417], [3.249, 5.884, 2.24], [0.757, 4.188, 2.24], [3.471, 2.878, 2.24], [0.757, 1.567, 2.24], [3.249, 8.505, 2.24], [0.979, 7.194, 2.24], [0.0, 5.755, 3.064], [2.492, 1.439, 3.064], [0.0, 2.878, 3.657], [2.492, 7.194, 3.657], [1.71, 2.769, 4.572], [4.245, 4.428, 4.549], [1.53, 5.739, 4.563], [4.181, 7.107, 4.576], [1.755, 0.094, 4.644], [4.024, 1.476, 4.601], [2.523, 4.294, 5.344], [4.976, 8.687, 5.46], [-0.011, 5.735, 5.822], [2.488, 1.52, 5.922], [0.612, 7.28, 6.726], [3.235, 5.659, 6.718], [3.178, 3.05, 6.872], [3.485, 0.187, 6.957], [0.885, 1.309, 6.946], [2.432, 7.354, 6.935], [0.862, 4.434, 6.99], [4.934, 2.829, 7.468], [2.242, 4.987, 8.24], [2.168, 6.843, 8.757], [0.032, 7.903, 8.955], [4.766, 2.579, 9.287], [2.516, 1.805, 9.75], [2.164, 4.112, 9.78], [4.557, 6.156, 10.144], [3.766, 0.175, 10.485], [1.271, 0.132, 10.483], [0.031, 4.204, 10.827], [2.622, 7.056, 11.078], [0.045, 0.843, 12.248], [2.519, 2.981, 12.26], [2.482, 5.362, 13.585], [5.012, 3.568, 13.917], [2.528, 8.169, 13.965], [2.53, 2.257, 14.924], [5.002, 6.57, 14.813], [5.008, 0.734, 16.287], [2.539, 5.148, 16.442], [5.031, 3.724, 17.122], [2.512, 7.948, 17.226], [2.541, 2.24, 17.75], [5.014, 6.613, 18.402], [2.536, 4.954, 19.403], [4.977, 0.866, 19.382]]}, "structure_relaxed_in_r2scan": {"lattice_angstrom": [[4.984, 0.0, 0.0], [0.0, 8.633, 0.0], [-0.028, -0.592, 34.154]], "species": ["Au", "Au", "Au", "Y", "Au", "Y", "O", "Y", "O", "Y", "O", "O", "O", "O", "Y", "Ga", "Ga", "Ga", "O", "O", "O", "O", "O", "O", "Ga", "Ga", "Ga", "Ga", "O", "O", "O", "O", "O", "O", "Ga", "Ga", "Ga", "Ga", "O", "O", "O", "O", "O", "O", "Ga", "Ga", "Ga", "Ga", "O", "O", "O", "O", "O", "O", "Ga", "Ga", "Ga", "Ga", "O", "O", "O", "O", "O", "O", "Ga", "Ga", "Ga", "Ga", "O", "O", "O", "O", "O", "O", "Ga", "Ga", "Ga", "Ga", "O", "O", "O", "O", "O", "Ga", "O", "Ga", "Ga", "O", "Y", "O", "Y", "O", "O", "O", "O", "Y", "Y", "Y", "Au", "Au", "Au", "Au", "Y", "Y", "Au", "Au", "Y", "Y", "Au", "Au", "Y", "Y"], "cartesian_positions_angstrom": [[5.068, 4.25, -13.688], [2.572, 8.293, -13.586], [2.484, 2.485, -13.731], [5.065, 7.056, -12.592], [2.682, 4.573, -11.96], [2.689, 1.622, -10.968], [4.869, 7.338, -10.417], [0.273, 3.96, -10.331], [4.712, 1.799, -10.24], [2.702, 6.672, -10.092], [2.355, 0.147, -9.219], [2.019, 2.721, -8.998], [3.958, 5.061, -8.924], [1.374, 5.483, -8.874], [0.073, 0.173, -8.817], [2.525, 4.261, -8.027], [2.457, 1.458, -7.552], [0.055, 5.68, -7.45], [0.783, 7.309, -6.832], [0.747, 1.342, -6.818], [3.329, 2.971, -6.75], [3.475, 0.0, -6.836], [0.996, 4.256, -6.628], [3.269, 5.628, -6.586], [0.02, 2.831, -5.849], [2.491, 7.231, -5.909], [4.977, -0.022, -5.462], [2.501, 4.35, -5.231], [1.726, 8.522, -4.542], [4.241, 1.54, -4.51], [1.536, 2.875, -4.464], [4.231, 4.168, -4.441], [1.722, 5.902, -4.447], [4.016, 7.214, -4.497], [2.492, 1.439, -3.657], [0.0, 5.755, -3.657], [0.0, 2.878, -3.064], [2.492, 7.194, -3.064], [0.757, 4.445, -2.24], [3.249, 2.75, -2.24], [0.979, 1.439, -2.24], [3.249, 0.128, -2.24], [0.757, 7.066, -2.24], [3.471, 5.755, -2.24], [2.492, 4.316, -1.417], [0.0, 0.0, -1.417], [2.492, 1.439, -0.823], [0.0, 5.755, -0.823], [4.228, 1.311, 0.0], [1.736, 3.006, 0.0], [4.005, 4.316, 0.0], [1.736, 5.627, 0.0], [4.228, 7.322, 0.0], [1.513, 8.633, 0.0], [0.0, 2.878, 0.823], [2.492, 7.194, 0.823], [2.492, 4.316, 1.417], [4.984, 8.633, 1.417], [3.249, 5.884, 2.24], [0.757, 4.188, 2.24], [3.471, 2.878, 2.24], [0.757, 1.567, 2.24], [3.249, 8.505, 2.24], [0.979, 7.194, 2.24], [0.0, 5.755, 3.064], [2.492, 1.439, 3.064], [0.0, 2.878, 3.657], [2.492, 7.194, 3.657], [1.718, 2.778, 4.523], [4.24, 4.441, 4.516], [1.524, 5.738, 4.531], [4.198, 7.109, 4.541], [1.741, 0.113, 4.58], [4.011, 1.466, 4.554], [2.523, 4.297, 5.341], [4.98, 8.701, 5.471], [-0.008, 5.748, 5.827], [2.485, 1.518, 5.908], [0.621, 7.301, 6.725], [3.239, 5.671, 6.718], [3.182, 3.058, 6.818], [3.463, 0.196, 6.964], [0.855, 1.34, 6.861], [2.434, 7.35, 7.016], [0.868, 4.44, 6.976], [4.923, 2.841, 7.472], [2.256, 4.948, 8.24], [2.171, 6.791, 8.807], [0.037, 7.854, 9.031], [4.747, 2.571, 9.275], [2.537, 1.777, 9.759], [2.149, 4.06, 9.769], [4.58, 6.147, 10.244], [3.783, 0.162, 10.528], [1.284, 0.11, 10.522], [0.065, 4.168, 10.873], [2.636, 7.054, 11.15], [0.057, 0.839, 12.29], [2.566, 2.964, 12.226], [2.463, 5.323, 13.583], [5.021, 3.567, 13.938], [2.511, 8.139, 14.007], [2.533, 2.254, 14.884], [4.982, 6.518, 14.791], [5.014, 0.715, 16.085], [2.559, 5.162, 16.431], [5.04, 3.707, 17.106], [2.502, 7.926, 17.212], [2.55, 2.202, 17.686], [5.011, 6.564, 18.429], [2.544, 4.895, 19.399], [4.976, 0.822, 19.308]]}}], "notes_on_the_results": {"notes": ["in cell 1 one or more of the contact's atoms have at least four O neighbours, as in their oxide, which the mixed layer's thickness can miss; the barrier is that of this reacted interface", "in cell 1 the two interfaces together hold much more O than the semiconductor's formula gives, as the search could add and remove atoms; a real contact with less O to draw on could have another barrier", "at electron barriers under 0.27 eV the Fermi level is inside r²SCAN's own conduction band, whose electrons may hold the barrier up", "in its cell the two crystals have mixed, so the interface isn't abrupt: the barrier there is that of the mixed layer found, and not of the contact's own crystal and face, and the interface energy includes the heat of that reaction, as far as this thin cell and short search let it go", "the search could add or remove atoms at the chemical potentials given, as if from a reservoir, and the interface energy includes what that gained; had the two crystals been their only source, with pure elements left over, the same cells would give −1.79 J/m², or less if those elements reacted in turn"]}, "run_times": ["structure search with the learned potential PET-MAD, 3 runs (112 to 189 atoms): 615 to 959 s each on 16 vCPUs (AMD EPYC).", "r²SCAN relaxation in our DFT code (112 atoms): 160 s on 16 vCPUs (AMD EPYC).", "r²SCAN single point in our DFT code (112 atoms): 242 s on 16 vCPUs (AMD EPYC)."]}